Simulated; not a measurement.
{"formula": "SrCaYBiO6", "space_group": "P-1", "property": "large polarons", "method": {"name": "r²SCAN, by Fröhlich's model and Feynman's solution of it, from the band masses, the Born charges and the vibrations at Γ", "program": "dft", "known_error": "In our tests on six simple semiconductors and halides, the electrons' coupling lay within 20% of the value that follows from measurements in five (listed by Devreese, arXiv:cond-mat/0004497) and was half of it in CuCl (whose measured phonon we took from memory), and holes, edges of d or f bands and compounds of Pb, Bi or Po weren't tested."}, "notes": ["Spin–orbit coupling is left out. Where an edge is made of the levels of Bi, other than s levels, it can change that carrier's mass severalfold, and the other values change with the mass.", "Masses are in electron masses, at the polar phonons' energy from each band edge, and α is the Fröhlich coupling. The model leaves out short-range forces, which can trap a carrier whatever its α.", "Here k is in the reciprocal vectors of the cell that is given.", "The remaining notes are on the crystal's structure and ground state.", "The gap in r²SCAN is typically 20 to 30% too narrow, by our tests."], "caution": "Some of these results are doubtful; see the notes after them.", "structure": {"cell": {"a": 5.788, "b": 5.964, "c": 8.309, "alpha": 90.01, "beta": 89.86, "gamma": 89.89}, "sites": [["Sr", "2i", 0.0106, 0.5501, 0.2491], ["Ca", "2i", 0.4864, 0.0485, 0.2502], ["Y", "1a", 0, 0, 0], ["Y", "1h", 0.5, 0.5, 0.5], ["Bi", "1b", 0, 0, 0.5], ["Bi", "1e", 0.5, 0.5, 0], ["O", "2i", 0.1164, 0.0294, 0.7406], ["O", "2i", 0.1903, 0.2895, 0.4474], ["O", "2i", 0.2052, 0.3071, 0.045], ["O", "2i", 0.294, 0.8091, 0.4384], ["O", "2i", 0.3154, 0.7948, 0.063], ["O", "2i", 0.4062, 0.5585, 0.7589]], "relaxed_in": "r²SCAN", "starting_structure": "a calculated one from the Materials Project"}, "values": {"electron_frohlich_coupling": 2.62, "electron_polaron_binding_meV": 148, "electron_polaron_mass_m_e": 1.2, "hole_frohlich_coupling": null, "hole_polaron_binding_meV": null, "hole_polaron_mass_m_e": null, "mean_longitudinal_polar_phonon_meV": 54}, "ground_state": {"method": "r²SCAN", "program": "dft", "energy_above_hull_meV_per_atom": 3, "magnetic_order": "none"}, "notes_on_the_results": {"notes": ["ε∞ is 4.17 and ε₀ is 21.9, and 1/ε∞ − 1/ε₀, as a mean over directions, is 0.192. The longitudinal polar modes that screen most lie between 22 and 81 meV. One mean stands for them only roughly.", "Electrons, at Γ: the conductivity mass is 0.69, and α uses ⟨√m⟩² = 0.70. Summed over the polar modes, α is 2.62, and with a mean phonon of 55 meV the length √(ħ/2mω) is 10.0 Å. The polaron is bound by 148 meV, and its mass is 1.2. Another valley at the zone-boundary point k = (0.5, 0.5, 0), 0.07 eV further from the gap, is left out.", "Holes, at the zone-boundary point k = (0, 0.5, −0.5): the conductivity mass is 2.7, and α uses ⟨√m⟩² = 3.8. Summed over the polar modes, α is 6.11, and with a mean phonon of 55 meV the length √(ħ/2mω) is 4.3 Å. The polaron is bound by 376 meV, and its mass is 81. With the band's anisotropy, the coupling is taken to add to the polaron's mass as α = 7.92 would in a round band. By direction and band, the masses run from about 1.7 to 16 or more, so one mass stands for them only roughly. The polaron's binding and mass are unsure, since so strongly coupled a carrier may well trap itself and hop, which a large polaron's model doesn't describe. None of these numbers for the holes counts as a value, since in r²SCAN another valley at the zone-boundary point k = (0.5, 0, 0.5), or a flat stretch of the band, lies within 0.05 eV of their edge, and the model leaves that out.", "The remaining notes are on the crystal's structure and ground state.", "Learned potentials relaxed some other structures of this formula and put them higher, and DFT didn't calculate them, so one may still be lower."]}, "run_times": {"this_property": ["r²SCAN DFPT Γ-point phonons, permittivity and Born charges with their ground state (20 atoms, 60 k-points, further k-points of its own for the field's response): 93 s on 16 vCPUs (Intel Xeon).", "r²SCAN single point with band energies, 2 runs (20 atoms, 36 k-points, bands at 189 k-points): 23 to 31 s each on 16 vCPUs (Intel Xeon).", "r²SCAN single point with band energies, 5 runs (20 atoms, 36 k-points, bands at 7 k-points): 22 to 25 s each on 4 vCPUs (Intel Xeon), summing to 1.9 min.", "Together these used 47 vCPU-minutes."]}}